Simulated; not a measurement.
{"material": "amorphous SiO₂/largely crystalline HfO₂ with an oxide layer of 50% Pa and 50% Ti, at 3.6×10¹⁴ cations/cm²", "family": "thinner and thicker dipole layers between amorphous silica and largely crystalline hafnia", "design": {"dopant": "Pa", "codopant": "Ti", "share": 50, "cations": 4}, "added_cations_1e14_per_cm2": {"Pa": 1.81, "Ti": 1.81}, "method": "Learned potentials made this structure. NEP89 quenched the two films, and PET-MAD relaxed them, and then, with every mass set to 25 u, melted the middle of the stack at 5000 K, held it at 3200 K for 4.5 ps, cooled it to 1400 K in 9 ps and then to 100 K, and relaxed it. r²SCAN at 500 eV (PAW, Γ point, dipole correction) then relaxed it for up to 12 steps, towards 0.12 eV/Å. Atoms tagged 0 stayed where the potentials put them, and those tagged 2 moved as one body. The undoped stacks' and crystalline oxides' values were calculated beforehand in the DFT code, with the same PAW files. A threshold shift is the vacuum step of a blank, which is the same stack with a layer of HfO₂, less this stack's. The blank's layer has as many cations as this one. What HSE06 adds to the blank is taken from a blank with eight. No cell was tested for whether bonds still join the silica to the hafnia.", "check_against_measurements": "At this dose the method failed its check. With La, Al and Y, mean shifts from the blank were 0.165 V off, where predicting no shift gives 0.166, though the three came out in the measured order. From the stack with no layer, which wasn't the check's zero, they were 0.05 V off. The measured values were interpolated or scaled from other doses, and the other elements and quantities are unchecked at this one. No measured shift was compared for Pa. Measured with Ti alone, in other stacks: about +0.25 V for 1 nm of its oxide (Maeng et al., Applied Physics Letters 96, 082905, 2010).", "limits": "There is no silicon channel, gate metal or fixed charge, and the layer was put at the interface by hand. The potentials have no explicit long-range electrostatics. PET-MAD's energies favour large dipoles more than r²SCAN's do, so it probably exaggerates differences between layers. The slab's free faces can set its gap. The melt's height is fixed by an assumed volume for each oxide, which the added thickness mostly repeats.", "note": "This is one small glass. Its step scatters from glass to glass by 0.6 to 1.2 V, depending on the layer, so only the mean of many is a prediction. A state's shares are as the DFT code divides it among the atoms, and another division would give other shares.", "zero_of_the_shifts": "The blank only adds HfO₂ to HfO₂, which should shift nothing, yet its vacuum step lies 0.21 ± 0.05 V from that of the stack with no layer, for an unknown cause. So the zero of these shifts is unsure by about that much, and those from the blank were mostly more negative than the measured ones. This layer's mean shift is negative from the blank and positive from the stack with no layer, so the calculation doesn't show which way it moves a threshold.", "threshold_shift_of_all_cells_V": {"mean": -0.113, "standard_error": 0.058, "cells": 128, "mean_from_the_stack_with_no_layer": 0.1}, "r2SCAN": {"vacuum_step_hafnia_less_silica_eV": -1.446, "slab_gap_eV": 2.388, "highest_filled_state_shares": {"Si": 0.0, "O": 0.94, "Hf": 0.04, "Ti": 0.01, "Pa": 0.01}, "lowest_empty_state_shares": {"Si": 0.0, "O": 0.12, "Hf": 0.02, "Ti": 0.01, "Pa": 0.85}, "threshold_shift_V": -0.099, "largest_force_left_eV_per_angstrom": 0.119, "dopants": {"Pa": {"effective_coordination_number": 3.88, "oxygen_bond_angstrom": 2.094, "share_of_its_oxygens_on_Si": 0.11, "share_of_its_oxygens_on_Hf": 1.0}, "Ti": {"effective_coordination_number": 4.57, "oxygen_bond_angstrom": 1.91, "share_of_its_oxygens_on_Si": 0.2, "share_of_its_oxygens_on_Hf": 0.9}}, "Si_O_Si_bridges": 43, "oxygens_on_one_Si": 9, "O_O_bonds": 0}, "structure_from_the_learned_potentials": {"cell_angstrom": [10.5, 10.5, 28.0], "elements": "Si O Si Si Si O O O O Si O O Si O O O O O Si O O Si O O Si Si O Si O Si O O O O Si O O Si O Si O O O Si Si O Si Si Si O Si O O O Si O O O O O O O O Si O O O O O Si O O O Hf Hf Hf Hf Hf Hf O Hf O Hf O O O O O Hf Hf O O O O Hf O O O Hf O O O O O Hf O O O O Hf Hf Hf Hf O O O O O O O O Hf O Hf O O O Hf O O O O Hf O O O O Hf O Hf O O Hf O O Ti O Pa O O O O O Pa O O Ti", "tags": "1111011000111011111000110010011000100100011110010011110001100100001101111212212111112121222112222111121212112122121122111121122111221122222212221111111111111", "positions_angstrom": [[9.712, 10.014, 13.785], [7.806, 3.776, 14.46], [5.066, 7.238, 13.438], [2.293, 7.288, 9.528], [8.864, 7.868, 6.38], [10.251, 1.939, 11.738], [1.649, 6.072, 10.405], [5.533, 2.681, 6.717], [7.373, 4.471, 6.077], [2.384, 2.802, 8.933], [2.772, 10.264, 12.439], [9.257, 3.947, 10.36], [5.074, 4.842, 11.735], [10.433, 10.126, 8.608], [4.422, 9.911, 10.368], [8.746, 1.032, 9.862], [9.337, 10.051, 12.177], [3.281, 1.73, 9.73], [7.631, 7.475, 9.331], [9.747, 3.645, 5.428], [7.304, 3.575, 8.521], [9.928, 2.061, 5.808], [5.83, 6.005, 12.646], [0.774, 9.611, 14.026], [4.35, 5.27, 8.837], [6.373, 3.944, 7.228], [2.392, 8.458, 10.611], [0.784, 9.171, 7.596], [3.167, 4.187, 8.718], [1.938, 5.451, 11.898], [0.919, 4.196, 12.01], [6.188, 0.344, 5.698], [8.029, 0.079, 7.544], [1.421, 7.861, 8.282], [0.109, 3.288, 10.97], [2.064, 2.247, 7.47], [4.922, 0.519, 8.051], [6.11, 1.937, 12.05], [10.311, 8.581, 6.459], [8.949, 4.845, 6.21], [3.718, 6.763, 8.917], [1.628, 6.338, 13.187], [4.362, 8.16, 12.347], [8.514, 4.53, 9.077], [4.621, 0.811, 9.63], [1.906, 10.106, 6.913], [2.13, 1.106, 6.336], [8.977, 0.97, 11.475], [5.07, 1.144, 6.551], [5.334, 5.141, 7.569], [3.509, 9.22, 11.48], [4.074, 6.609, 14.561], [5.729, 1.575, 10.507], [7.895, 5.933, 9.626], [7.746, 10.481, 5.938], [3.649, 1.097, 5.753], [9.071, 6.394, 5.705], [5.266, 5.071, 10.151], [5.848, 3.531, 12.169], [9.815, 1.931, 7.438], [0.899, 1.515, 5.338], [2.033, 1.426, 14.292], [9.45, 4.824, 7.767], [9.256, 0.728, 8.376], [8.181, 7.773, 7.865], [7.981, 8.925, 5.498], [3.481, 4.916, 11.996], [7.68, 1.617, 12.168], [8.751, 1.072, 5.221], [2.228, 10.318, 13.968], [6.979, 8.462, 10.274], [1.004, 3.016, 9.672], [6.176, 7.891, 14.429], [6.995, 9.218, 22.35], [4.518, 8.389, 16.133], [8.745, 6.633, 21.251], [5.242, 1.382, 21.248], [2.517, 9.293, 19.107], [5.242, 6.631, 21.252], [8.937, 9.025, 17.847], [0.758, 5.712, 14.855], [5.355, 1.244, 13.301], [4.988, 1.457, 15.255], [0.636, 7.32, 15.938], [1.741, 0.012, 22.719], [2.309, 4.396, 15.514], [10.498, 5.225, 20.772], [1.83, 7.073, 19.126], [10.494, 9.22, 22.351], [1.742, 6.632, 21.255], [10.49, 10.474, 20.767], [0.852, 9.251, 18.046], [1.934, 0.952, 19.12], [3.491, 10.469, 20.764], [10.494, 3.968, 22.353], [6.994, 2.495, 20.961], [1.741, 2.818, 22.776], [5.16, 6.469, 19.156], [7.617, 9.239, 16.26], [6.734, 4.241, 18.468], [6.251, 8.0, 17.204], [8.744, 8.069, 22.778], [8.747, 9.033, 14.638], [5.242, 0.01, 22.721], [6.965, 6.188, 18.081], [10.494, 7.75, 20.96], [9.493, 1.03, 14.3], [0.035, 3.579, 15.025], [8.741, 0.011, 22.725], [8.82, 2.431, 15.473], [8.744, 1.382, 21.25], [3.494, 9.218, 22.349], [10.006, 0.314, 18.048], [1.743, 8.072, 22.779], [3.601, 6.707, 16.942], [6.115, 5.497, 16.18], [6.995, 10.468, 20.765], [3.492, 7.744, 20.963], [0.452, 1.885, 16.984], [8.487, 0.656, 16.741], [6.539, 2.222, 16.294], [3.368, 2.346, 18.413], [10.493, 2.502, 20.958], [3.388, 5.716, 18.604], [8.87, 1.659, 19.151], [6.994, 7.745, 20.962], [8.74, 5.26, 22.722], [10.263, 7.401, 17.685], [0.315, 5.322, 17.41], [3.368, 9.7, 14.95], [5.243, 2.818, 22.775], [3.489, 5.217, 20.769], [7.018, 2.403, 18.221], [5.202, 1.728, 19.026], [6.991, 5.219, 20.767], [3.492, 2.495, 20.961], [5.241, 5.259, 22.725], [3.492, 3.966, 22.352], [8.745, 2.819, 22.778], [1.74, 1.384, 21.247], [3.798, 9.325, 17.787], [5.244, 8.069, 22.775], [6.993, 3.966, 22.35], [1.743, 5.261, 22.732], [3.299, 1.818, 16.528], [1.551, 2.623, 15.555], [4.073, 4.136, 17.575], [7.608, 5.808, 14.691], [9.45, 5.977, 13.951], [4.715, 3.542, 14.842], [8.447, 6.761, 16.526], [5.837, 10.181, 15.901], [8.799, 3.468, 17.294], [10.307, 3.896, 18.66], [1.924, 3.797, 18.962], [8.822, 6.378, 19.047], [4.204, 4.932, 15.722]]}, "structure_after_r2SCAN": {"cell_angstrom": [10.5, 10.5, 28.0], "elements": "Si O Si Si Si O O O O Si O O Si O O O O O Si O O Si O O Si Si O Si O Si O O O O Si O O Si O Si O O O Si Si O Si Si Si O Si O O O Si O O O O O O O O Si O O O O O Si O O O Hf Hf Hf Hf Hf Hf O Hf O Hf O O O O O Hf Hf O O O O Hf O O O Hf O O O O O Hf O O O O Hf Hf Hf Hf O O O O O O O O Hf O Hf O O O Hf O O O O Hf O O O O Hf O Hf O O Hf O O Ti O Pa O O O O O Pa O O Ti", "tags": "1111011000111011111000110010011000100100011110010011110001100100001101111212212111112121222112222111121212112122121122111121122111221122222212221111111111111", "positions_angstrom": [[9.664, 10.167, 13.801], [7.744, 4.07, 14.378], [4.973, 7.335, 13.388], [2.292, 7.294, 9.517], [8.864, 7.868, 6.38], [10.247, 1.962, 11.73], [1.628, 6.092, 10.389], [5.533, 2.681, 6.717], [7.373, 4.471, 6.077], [2.384, 2.802, 8.933], [2.685, 10.37, 12.35], [9.258, 3.965, 10.355], [5.036, 4.896, 11.736], [10.433, 10.126, 8.608], [4.404, 9.925, 10.34], [8.737, 1.057, 9.853], [9.276, 10.126, 12.203], [3.281, 1.737, 9.732], [7.685, 7.494, 9.35], [9.747, 3.645, 5.428], [7.304, 3.575, 8.521], [9.928, 2.061, 5.808], [5.763, 6.086, 12.64], [0.737, 9.803, 14.029], [4.35, 5.27, 8.837], [6.373, 3.944, 7.228], [2.336, 8.498, 10.571], [0.784, 9.171, 7.596], [3.167, 4.187, 8.718], [1.903, 5.494, 11.889], [0.898, 4.232, 12.007], [6.188, 0.344, 5.698], [8.029, 0.079, 7.544], [1.421, 7.861, 8.282], [0.109, 3.311, 10.964], [2.064, 2.247, 7.47], [4.922, 0.519, 8.051], [6.091, 1.999, 12.018], [10.311, 8.581, 6.459], [8.949, 4.845, 6.21], [3.718, 6.763, 8.917], [1.585, 6.416, 13.151], [4.262, 8.233, 12.302], [8.507, 4.539, 9.073], [4.621, 0.827, 9.619], [1.906, 10.106, 6.913], [2.13, 1.106, 6.336], [8.947, 1.031, 11.465], [5.07, 1.144, 6.551], [5.334, 5.141, 7.569], [3.427, 9.292, 11.43], [3.978, 6.73, 14.509], [5.736, 1.593, 10.483], [7.888, 5.941, 9.624], [7.746, 10.481, 5.938], [3.649, 1.097, 5.753], [9.071, 6.394, 5.705], [5.259, 5.104, 10.156], [5.806, 3.581, 12.148], [9.815, 1.931, 7.438], [0.899, 1.515, 5.338], [2.024, 1.635, 14.17], [9.45, 4.824, 7.767], [9.256, 0.728, 8.376], [8.181, 7.773, 7.865], [7.981, 8.925, 5.498], [3.445, 4.964, 11.989], [7.668, 1.722, 12.156], [8.751, 1.072, 5.221], [2.18, 10.519, 13.884], [7.152, 8.502, 10.344], [1.009, 3.025, 9.676], [6.072, 8.04, 14.354], [6.864, 9.496, 22.237], [4.45, 8.584, 16.067], [8.614, 6.912, 21.138], [5.112, 1.66, 21.136], [2.418, 9.54, 19.016], [5.112, 6.909, 21.139], [8.865, 9.27, 17.838], [0.722, 5.899, 14.864], [5.314, 1.307, 13.252], [4.854, 1.583, 15.17], [0.6, 7.571, 15.881], [1.611, 0.29, 22.607], [2.225, 4.545, 15.505], [10.367, 5.503, 20.659], [1.69, 7.316, 19.014], [10.364, 9.498, 22.238], [1.612, 6.91, 21.143], [10.36, 10.752, 20.654], [0.771, 9.506, 17.936], [1.789, 1.196, 19.02], [3.361, 10.747, 20.652], [10.364, 4.246, 22.24], [6.864, 2.773, 20.848], [1.611, 3.096, 22.663], [5.039, 6.658, 19.055], [7.538, 9.46, 16.274], [6.722, 4.399, 18.363], [6.147, 8.207, 17.161], [8.614, 8.347, 22.665], [8.691, 9.211, 14.673], [5.112, 0.288, 22.608], [6.842, 6.364, 18.019], [10.364, 8.028, 20.848], [9.441, 1.189, 14.293], [-0.043, 3.769, 14.926], [8.611, 0.289, 22.612], [8.712, 2.658, 15.355], [8.614, 1.66, 21.137], [3.364, 9.496, 22.236], [9.941, 0.57, 18.003], [1.613, 8.35, 22.666], [3.502, 6.906, 16.857], [6.053, 5.688, 16.112], [6.865, 10.746, 20.652], [3.362, 8.022, 20.85], [0.362, 2.058, 16.87], [8.338, 0.916, 16.748], [6.414, 2.416, 16.156], [3.242, 2.578, 18.314], [10.363, 2.78, 20.845], [3.246, 5.922, 18.497], [8.79, 1.967, 19.057], [6.864, 8.023, 20.849], [8.61, 5.538, 22.609], [10.204, 7.656, 17.601], [0.204, 5.559, 17.272], [3.354, 9.966, 14.87], [5.113, 3.096, 22.662], [3.359, 5.495, 20.656], [6.918, 2.544, 18.073], [5.082, 1.961, 18.917], [6.861, 5.497, 20.654], [3.362, 2.773, 20.848], [5.111, 5.538, 22.612], [3.362, 4.245, 22.239], [8.615, 3.097, 22.665], [1.61, 1.662, 21.134], [3.698, 9.526, 17.706], [5.113, 8.347, 22.663], [6.863, 4.244, 22.237], [1.613, 5.539, 22.619], [3.194, 1.992, 16.464], [1.45, 2.79, 15.464], [4.004, 4.342, 17.518], [7.571, 6.1, 14.62], [9.437, 6.194, 13.979], [4.585, 3.686, 14.753], [8.337, 7.027, 16.464], [5.756, 10.368, 15.875], [8.748, 3.682, 17.146], [10.127, 4.214, 18.591], [1.764, 4.048, 18.819], [8.745, 6.551, 18.944], [4.177, 5.084, 15.665]]}, "run_times": ["melt and quench of 2 cells with the learned potential PET-MAD, 64 runs (157 atoms): 2,881 to 5,072 s each on 4 vCPUs (AMD EPYC, Intel Xeon).", "r²SCAN relaxation, 128 runs (157 atoms): 194 to 1,286 s each on 16 vCPUs (AMD EPYC, Intel Xeon).", "HSE06 single point, 4 runs (157 atoms): 409 to 692 s each on 16 vCPUs (AMD EPYC)."]}